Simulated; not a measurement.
{"formula": "MoPt2", "space_group": "Immm", "property": "electric field gradients and quadrupole couplings", "method": {"name": "r²SCAN", "program": "dft", "known_error": "In our tests on 74 crystals, 83 quadrupole couplings of various elements lay typically 10% from the measured ones, and within 25% four times in five, though small ones can be far off."}, "notes": ["The gradients are for atoms at rest. Vzz is the tensor's principal value of largest size. A coupling is the size of eQVzz/h, for the isotope's tabulated quadrupole moment Q (Stone, IAEA, INDC(NDS)-0833, 2021).", "Spin–orbit coupling is left out, which can move the gradients at and beside Pt. In our tests it moved some heavy elements' by next to nothing, and Bi's in Bi₂Se₃ by over half."], "caution": "Some of these results are doubtful; see the notes after them.", "structure": {"cell": {"a": 2.761, "b": 3.952, "c": 8.308}, "sites": [["Mo", "2a", 0, 0, 0], ["Pt", "4i", 0, 0, 0.3367]], "relaxed_in": "r²SCAN", "starting_structure": "a calculated one from the Materials Project"}, "values": {"sites": {"Mo": {"Vzz_1e21_V_per_m2": 2.46, "asymmetry": 0.08, "Vzz_axis": "along c (towards a neighbouring Pt)", "isotope": "95Mo", "quadrupole_coupling_size_MHz": 1.31, "highest_NQR_line_MHz": 0.392}, "Pt": {"Vzz_1e21_V_per_m2": null}}}, "ground_state": {"method": "r²SCAN", "program": "dft", "energy_above_hull_meV_per_atom": 0, "magnetic_order": "none"}, "notes_on_the_results": {"notes": ["In 10²¹ V/m², Vzz comes out as −2.58 (asymmetry 0.88) at Pt. That isn't given as a value, since it's what is left of large parts that cancel, on which our codes have disagreed.", "By Löwdin's projections, Mo's d orbitals hold 5.22 electrons, and dxy + dx²−y² − (dxz + dyz)/2 − dz² is +0.13, with z along the axis of Vzz. These counts move charge from anions to cations, so they compare only between sites with like neighbours, and to about 0.03 electron. A positive imbalance makes Vzz more positive, but uneven p orbitals, which aren't counted, often outweigh it.", "Where the asymmetry is near 1, Vzz's sign and axis say little."]}, "run_times": {"this_property": ["r²SCAN single point with electric field gradients (3 atoms, 21,952 k-points): 26 s on 16 vCPUs (AMD EPYC).", "r²SCAN single point with electric field gradients (3 atoms, 8,232 k-points): 16 s on 4 vCPUs (AMD EPYC).", "r²SCAN single point (3 atoms, 4,608 k-points): 14 s on 4 vCPUs (AMD EPYC).", "Together these used 8.9 vCPU-minutes."]}}